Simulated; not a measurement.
{"formula": "Bi(HSeO3)(SeO3)", "space_group": "Cc", "property": "lattice thermal conductivity", "of": {"temperature_K": 600}, "method": {"name": "the phonons' Boltzmann equation with three-phonon, four-phonon and isotope scattering, and wave-like tunnelling between branches, on forces from r²SCAN+rVV10", "program": "The DFT code, phono3py 4.13 and FourPhonon 1.3, with our own scripts for the force constants", "known_error": "In our tests near 300 K, some in PBEsol, crystals that were too anharmonic for this method or had imaginary modes came out at 0.3 to 4 times the measured value."}, "notes": ["The crystal is taken as perfectly ordered, and any mixing of its elements on one kind of site, as in a solid solution, would usually lower the conductivity, and greatly if their masses differ widely.", "An element's sites are numbered in the order in which the structure lists them.", "Wavevectors q are in the reciprocal axes of the conventional cell.", "The vibrations are calculated without spin–orbit coupling, which can shift them with such heavy atoms.", "The remaining notes are on the crystal's structure and ground state.", "Without spin–orbit coupling, a wide gap in r²SCAN+rVV10 of an oxide of Bi is typically within about 10% of the measured edge of absorption.", "With spin–orbit coupling a gap in r²SCAN+rVV10 is usually too narrow, so it needn't be nearer the real one than the gap without."], "caution": "Some of these results are doubtful; see the notes after them.", "structure": {"cell": {"a": 5.585, "b": 6.73, "c": 15.044, "beta": 90.17}, "sites": [["Bi", "4a", 0, 0.2058, 0], ["H", "4a", -0.0855, -0.1336, 0.7089], ["Se", "4a", 0.4789, 0.1176, 0.1334], ["Se", "4a", 0.4879, 0.2472, 0.8471], ["O", "4a", 0.2166, 0.153, 0.4047], ["O", "4a", 0.2423, 0.2562, 0.6289], ["O", "4a", 0.2517, 0.3504, 0.9012], ["O", "4a", 0.2737, 0.2976, 0.1124], ["O", "4a", 0.4689, 0.0258, 0.0249], ["O", "4a", 0.5017, 0.4244, 0.7607]], "relaxed_in": "r²SCAN+rVV10", "starting_structure": "a calculated one from the Materials Project"}, "values": {"conductivity_W_per_m_K": null}, "ground_state": {"method": "r²SCAN+rVV10", "program": "dft", "energy_above_hull_meV_per_atom": 7, "magnetic_order": "none"}, "notes_on_the_results": {"notes": ["The conductivity isn't settled, since at 600 K the calculated widths of its phonons are on average 27.1% of their frequencies, counting none as over 100%, and we trust this perturbation theory only up to 8%. Without four-phonon scattering, whose calculated rates are unsure once they are so high, the mean width would be 9.2%. The fitted force constants give no imaginary phonon.", "Much of the heat would pass by tunnelling between modes, which this method overestimates in a crystal of weakly bound layers, chains or molecules. The solution itself came to 1.10 W/(m K), as a mean over directions. That and the figures below may be far off, and count as no values. In our tests, crystals that were too anharmonic mostly came out at 0.4 to 0.9 times their measured conductivities, but CuI at 4 times. The force constants were fitted to the forces in 142 randomly displaced supercells, with Born charges found by perturbation theory with r²SCAN.", "By direction, the solution came to 1.40 W/(m K) along a, 0.73 along b and 1.17 along c, and its principal values are 0.73, 0.90 and 1.66. The lowest lies along b. The lowest isn't settled, since much of it is tunnelling between modes, which this method overestimates across weakly bound layers or chains.", "The heat capacity is 2.56 MJ/(m³ K). In displacements as large as classical thermal motion's, the cubic forces are 24% of the harmonic ones. The strongest bonds set that figure, which says little of a loosely held atom. Over all the modes, most of which carry little heat, the phonons' widths are on average 27.1% of their frequencies, and would be 9.2% without four-phonon scattering. Four-phonon collisions make 46% of the scattering of those that carry the heat.", "Half of the heat is carried by phonons below 36 cm⁻¹, and nine tenths below 447, in a spectrum that reaches 3186 and whose widest gap runs from 1249 to 3112. Half is carried by free paths of over 1.6 nm, in modes that hold 1.1% of the heat capacity. Half is carried by phonons that are faster than 1.6 km/s, and half by those that live longer than 0.93 ps. These medians follow whichever modes still carry the heat, so more scattering can raise them.", "By frequency, in steps of 100 cm⁻¹ from zero, the shares of the heat are 73, 7, 3, 5, 3, 3 and 3%, with 3% above 700. By branch, counted from the lowest at each wavevector, the first 6 carry 17, 22, 10, 8, 8 and 5%, and the other 54 together 30%.", "These are the 8 modes with the largest shares of the heat on this mesh of 378 wavevectors, each with its number of equivalent wavevectors, its frequency, speed and lifetime, and their joint share: branch 2 at q = (1/9, 1/7, 0), ×4, 20 cm⁻¹, 2.2 km/s, 4.2 ps, 2.8%; branch 2 at q = (1/9, 0, 0), ×2, 14 cm⁻¹, 2.2 km/s, 6.6 ps, 2.5%; branch 1 at q = (0, 0, 1/3), ×2, 10 cm⁻¹, 1.3 km/s, 13 ps, 2.2%; branch 2 at q = (0, 1/7, 0), ×2, 12 cm⁻¹, 1.9 km/s, 7.1 ps, 2.1%; branch 3 at q = (1/9, 0, 0), ×2, 25 cm⁻¹, 3.2 km/s, 2.6 ps, 2.1%; branch 1 at q = (1/9, 0, 0), ×2, 11 cm⁻¹, 1.9 km/s, 7.8 ps, 2.1%; branch 1 at q = (1/9, 1/7, 0), ×4, 17 cm⁻¹, 1.9 km/s, 4.0 ps, 2.0%; branch 2 at q = (1/9, 1/7, −1/3), ×4, 22 cm⁻¹, 1.9 km/s, 3.5 ps, 1.6%. The modes nearest Γ also stand for the longer waves that the mesh misses, so their shares, and those of the lowest frequencies, depend on the mesh. The four-phonon rates are sampled at random, so the lifetime and share of a mode that is scattered mostly that way can be far off.", "It would be 20% higher without four-phonon scattering, the same with one isotope of each element, and the same by relaxation times, which treat every collision as resisting the flow. Tunnelling between modes gives 85% of it, or 0.93 W/(m K), which is left out of the shares of the heat above. In grains of 100 nm, whose walls scatter every phonon, it is 1.09 W/(m K), or 99% as much. That includes 0.93 W/(m K) of tunnelling, which was calculated again with the walls' scattering added to the modes' widths. Of the heat in those grains, tunnelling aside, half is carried below 37 cm⁻¹ and nine tenths below 453, and the lowest three branches carry 48%. Tunnelling isn't calculated again for the mean values without four-phonon scattering and with one isotope of each element, but is held at 0.93 W/(m K).", "By the fitted force constants, the lowest optical mode at Γ is 23 cm⁻¹, moving the atoms mostly along b, with 55% of its kinetic energy on Bi, 27% on Se (19% on Se1) and 18% on O; and the lowest mode of the waves that double the cell, at q = (0, 0, 1/2), is 14 cm⁻¹, moving the atoms mostly along b, with 48% of its kinetic energy on Bi, 32% on Se (18% on Se1 and 14% on Se2) and 20% on O. Under 40 cm⁻¹ the fit can be off by tens of cm⁻¹, and can hide a weak instability. A mode can be low because its atoms are heavy, so these shares needn't show which atom is held most loosely.", "At 600 K its phonons are strongly damped. Heat then also shifts their frequencies, which is left out, and can change the value by a third or more. The widths and the four-phonon share may be too high, and the conductivity too low, since the crystal has stiff bonds, with phonons up to 3186 cm⁻¹, and where such bonds swing, as in a molecular ion, this method can overstate four-phonon scattering. Hydrogen's zero-point motion is large, and its effect on the force constants is left out. In our test, r²SCAN gave LiH 1.5 times its measured conductivity, and NaH 3 times a pressed pellet's.", "In its harmonic spectrum, by frozen waves, a mode at Γ or on the zone's boundary is too soft, beside the calculation's noise, to be sure of its frequency or that it's real."]}, "run_times": {"this_property": ["Drawing of randomly displaced supercells: 2 s on 4 vCPUs (AMD EPYC).", "r²SCAN+rVV10 single point, 132 runs: from 6 s (60 atoms, 4 k-points) to 31 s (100 atoms, 4 k-points) on 16 vCPUs, summing to 25 min.", "r²SCAN+rVV10 single point, 14 runs (60 atoms, 3 k-points): 18 to 21 s each on 4 vCPUs (AMD EPYC), summing to 4.5 min.", "r²SCAN DFPT permittivity and Born charges with their ground state (20 atoms, 32 k-points, further k-points of its own for the field's response): 27 s on 16 vCPUs (AMD EPYC).", "phono3py and FourPhonon, phonon Boltzmann transport with three-phonon scattering and randomly sampled four-phonon processes, after a fit of force constants to given forces (20 atoms, 378 three-phonon q-points): 15 min on 16 vCPUs (AMD EPYC).", "Together these used 11 vCPU-hours."]}}